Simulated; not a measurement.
{"formula": "BaZnZr2N4", "space_group": "Cmcm", "property": "relaxed structure and formation energy", "method": {"name": "r²SCAN", "program": "dft", "known_error": "On compounds other than oxides and halides in our tests, it missed measured formation enthalpies by 0.06 eV per atom and volumes by 1.6% on average. Its competing phases and elements may have used any of our builds. Put on one zero, their energies agreed within 0.13 meV per atom in nine of ten, but about one magnetic run in fifty ended in another state."}, "notes": ["A learned potential took the relaxation's first steps, and DFT finished it. No distortion of lower symmetry was looked for, except any that an order of spins or orbitals brings, so the crystal may be unstable against one.", "The hull is built from a list of measured and predicted phases of these elements, in the same method. Most of those were relaxed by a learned potential and then loosely by DFT, which in a few left the potential's cell as it was.", "In our tests the cohesive energies of 22 transition metals missed by 0.4 eV per atom on average, and a compound carries its elements' errors in proportion.", "A label such as N1 counts that element's sites, in the structure's order.", "The formation energy is relative to bcc Ba, hcp Zn, ω-Zr (lower in r²SCAN than its usual form) and N₂ molecules.", "Our list of phases has no other structure of this formula, so none was compared."], "structure": {"cell": {"a": 3.38, "b": 11.412, "c": 11.536}, "sites": [["Ba", "4c", 0, 0.0986, 0.25], ["Zn", "4c", 0, 0.83, 0.25], ["Zr", "8f", 0, 0.3644, 0.0499], ["N", "4a", 0, 0, 0], ["N", "4c", 0, 0.4189, 0.25], ["N", "8f", 0, 0.2556, 0.5994]], "relaxed_in": "r²SCAN", "before_relaxation": {"source": "a calculated one from the Alexandria database", "space_group": "Cmcm", "cell": {"a": 3.413, "b": 11.506, "c": 11.635}, "sites": [["Ba", "4c", 0, 0.0993, 0.25], ["Zn", "4c", 0, 0.8311, 0.25], ["Zr", "8f", 0, 0.3648, 0.0494], ["N", "4a", 0, 0, 0], ["N", "4c", 0, 0.4201, 0.25], ["N", "8f", 0, 0.256, 0.5995]]}}, "values": {"formation_energy_eV_per_atom": -1.332, "energy_above_hull_meV_per_atom": 0, "cohesive_energy_eV_per_atom": 5.59, "band_gap_eV": 0.89, "gap_is_direct": false, "least_direct_gap_eV": 0.99, "density_g_per_cm3": 6.59, "volume_Å3_per_atom": 13.91, "magnetic_order": "none", "dimensions_of_bonding": 3, "is_polar": false, "nearest_neighbours_Å": {"Zn–N": 1.97, "Zr–N": 2.12, "Ba–N": 2.66}, "neighbours": {"Ba": "8 N (2 at 2.66, 4 at 2.94 and 2 at 3.10 Å) and 3 Zn (1 at 3.07 and 2 at 3.14 Å) [1 more N at 3.66 Å]", "Zn": "4 N (2 at 1.97 and 2 at 1.99 Å) and 4 Zr at 2.89 Å [ZnN₄ tetrahedron, angles 105 to 121°]", "Zr": "6 N at 2.12 to 2.39 Å, 2 Zn at 2.89 Å and 5 Zr (1 at 3.30, 2 at 3.32 and 2 at 3.38 Å) [ZrN₆ octahedron, uneven bonds, angles 81 to 101°]", "N1": "4 Zr at 2.36 Å and 2 Ba at 3.10 Å", "N2": "2 Zn at 1.97 Å (118° apart), 2 Zr at 2.39 Å and 2 Ba at 2.66 Å", "N3": "1 Zn at 1.99 Å, 3 Zr (1 at 2.12 and 2 at 2.25 Å) and 2 Ba at 2.94 Å"}, "shortest_distances_of_other_pairs_Å": {"Ba–Ba": 3.38, "Zn–Zn": 3.38, "Ba–Zr": 3.81}, "lowest_mixture_of_other_formulas": [{"formula": "BaZrN2", "space_group": "P4/nmm", "share_of_atoms": 0.5, "formation_energy_eV_per_atom": -1.534, "structure_is_from": "the Materials Project"}, {"formula": "ZnZrN2", "space_group": "P3m1", "share_of_atoms": 0.5, "formation_energy_eV_per_atom": -1.123, "structure_is_from": "the Materials Project"}], "energy_above_that_mixture_meV_per_atom": -4}, "notes_on_the_results": {"notes": ["Through its 8 N, Ba shares faces with 2 Ba, edges with 3 Zn and 10 Zr, and corners with 2 Ba, 2 Zn and 4 Zr. Through its 4 N, Zn shares edges with 3 Ba and 4 Zr, and corners with 2 Ba, 2 Zn (Zn–N–Zn 118°) and 2 Zr. Through its 6 N, Zr shares edges with 5 Ba, 2 Zn and 5 Zr, and corners with 2 Ba, 1 Zn and 3 Zr (Zr–N–Zr 150 to 180°).", "No moments survive from a start with parallel spins.", "The band gap is indirect, from a point near k = (0, 1, 0.39) to the zone-boundary point k = (0, 1, 0). At their nearest, the two edges' k-points lie 0.21 Å⁻¹ apart. The least direct gap lies at a point near k = (0, 1, 0.22). Here k is in the reciprocal axes of the conventional cell.", "At its size, the gap in r²SCAN is typically 20 to 40% too narrow, by our tests, and can be under half the real one."]}, "run_times": {"relaxation_and_ground_state": ["The learned potential PET-MAD, first guess at the structure, which DFT may not use (16 atoms): 11 s on 4 vCPUs (Intel Xeon).", "r²SCAN single point, 2 runs (16 atoms): 19 s (48 k-points, spin-polarised) and 22 s (192 k-points) on 4 vCPUs (AMD EPYC).", "r²SCAN relaxation (16 atoms, 80 k-points, 6 steps): 17 s on 16 vCPUs (AMD EPYC).", "r²SCAN single point with band energies (16 atoms, 96 k-points, bands at 130 k-points): 14 s on 16 vCPUs (AMD EPYC).", "r²SCAN single point with band energies, 2 runs (16 atoms, 96 k-points): 13 s (bands at 7 k-points) and 15 s (bands at 22 k-points) on 4 vCPUs (AMD EPYC).", "Together these used 14 vCPU-minutes."]}}